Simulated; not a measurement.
{"formula": "Pt12ZnGa3", "space_group": "P4/mmm", "property": "electric field gradients and quadrupole couplings", "method": {"name": "r²SCAN", "program": "dft", "known_error": "These runs use's own PAW data, which differ from the ground state's."}, "notes": ["The gradients are for atoms at rest. Vzz is the tensor's principal value of largest size. A coupling is the size of eQVzz/h, for the isotope's tabulated quadrupole moment Q (Stone, IAEA, INDC(NDS)-0833, 2021). A site's number counts its element's sites in the structure's order.", "Spin–orbit coupling is left out, which can move the gradients at and beside Pt. In our tests it moved some heavy elements' by next to nothing, and Bi's in Bi₂Se₃ by over half."], "caution": "Some of these results are doubtful; see the notes after them.", "values": {"sites": {"Pt1": {"Vzz_1e21_V_per_m2": -9.72, "asymmetry": 0.0, "Vzz_axis": "along c"}, "Pt2": {"Vzz_1e21_V_per_m2": -13.6, "asymmetry": 0.0, "Vzz_axis": "along c"}, "Pt3": {"Vzz_1e21_V_per_m2": -13.0, "asymmetry": 0.0, "Vzz_axis": "along c"}, "Pt4": {"Vzz_1e21_V_per_m2": -10.5, "asymmetry": 0.09, "Vzz_axis": "at right angles to c"}, "Pt5": {"Vzz_1e21_V_per_m2": -13.8, "asymmetry": 0.06, "Vzz_axis": "at right angles to c"}, "Zn": {"Vzz_1e21_V_per_m2": 0.09, "asymmetry": 0.0, "isotope": "67Zn", "quadrupole_coupling_size_MHz": 0.264, "highest_NQR_line_MHz": 0.079}, "Ga1": {"Vzz_1e21_V_per_m2": 0.04}, "Ga2": {"Vzz_1e21_V_per_m2": -0.12, "asymmetry": 0.0, "isotope": "69Ga", "quadrupole_coupling_size_MHz": 0.485, "highest_NQR_line_MHz": 0.242}}}, "structure": {"cell": {"a": 3.905, "c": 15.619}, "sites": [["Pt", "1a", 0, 0, 0], ["Pt", "1b", 0, 0, 0.5], ["Pt", "2g", 0, 0, 0.2502], ["Pt", "4i", 0, 0.5, 0.1248], ["Pt", "4i", 0, 0.5, 0.3748], ["Zn", "1c", 0.5, 0.5, 0], ["Ga", "1d", 0.5, 0.5, 0.5], ["Ga", "2h", 0.5, 0.5, 0.2484]], "relaxed_in": "r²SCAN", "starting_structure": "a calculated one from the Alexandria database"}, "ground_state": {"method": "r²SCAN", "program": "dft", "energy_above_hull_meV_per_atom": 19, "magnetic_order": "none"}, "notes_on_the_results": {"notes": ["By Löwdin's projections in the DFT code, Pt2's d orbitals hold 8.95 electrons, and dxy + dx²−y² − (dxz + dyz)/2 − dz² is +0.06, with z along the axis of Vzz; Pt3's d orbitals hold 8.95 electrons, and dxy + dx²−y² − (dxz + dyz)/2 − dz² is +0.05, with z along the axis of Vzz; Pt5's d orbitals hold 8.94 electrons, and dxy + dx²−y² − (dxz + dyz)/2 − dz² is +0.06, with z along the axis of Vzz. These counts move charge from anions to cations, so they compare only between sites with like neighbours, and to about 0.03 electron. A positive imbalance makes Vzz more positive, but uneven p orbitals, which aren't counted, often outweigh it.", "The gradient at Pt1, Pt2, Pt3, Pt4 and Pt5 is what is left of large parts that cancel.", "At Zn, Ga1 and Ga2, a coarser mesh of k-points may change the gradient by up to a quarter, or by 0.04 × 10²¹ V/m² where it is small.", "We haven't compared a gradient at Pt1, Pt2, Pt3, Pt4 and Pt5 with measurement, so the known error doesn't cover it.", "At Ga1 the asymmetry comes out as 0.00, and 69Ga's coupling and highest NQR line as 0.145 and 0.072 MHz. Only Vzz is given as a value, and it shows only that the gradient is near zero, since in a metal so small a one may be mostly the k-mesh's noise."]}, "run_times": {"this_property": ["r²SCAN single point with electric field gradients (16 atoms, 768 k-points): 58 s on 4 vCPUs (Intel Xeon).", "r²SCAN single point with electric field gradients on a coarser k-mesh as a check (16 atoms, 392 k-points): 82 s on 4 vCPUs (Intel Xeon).", "r²SCAN single point (16 atoms, 864 k-points): 46 s on 16 vCPUs (Intel Xeon).", "Together these used 22 vCPU-minutes."]}}